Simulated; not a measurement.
{"title": "Infrared bands before and after a step. SiH₂Cl₂(g) → SiHCl₂* + H*, at the two atoms of one dimer (bare Si and bare Si) on Si₀.₂₅Ge₀.₇₅(001)-2×1", "sort": "dissociative adsorption", "process": "epitaxy on Si₀.₂₅Ge₀.₇₅ from the vapour, or its doping, pretreatment or contamination", "equation": "SiH₂Cl₂(g) → SiHCl₂* + H*", "surface": "Si₀.₂₅Ge₀.₇₅(001)-2×1: rows of dimers, eight to a cell. It is clean. The site is the two atoms of one dimer (Si and Si), which are bare. In the equation, * marks a group on the surface.", "molecules": ["dichlorosilane"], "series": [{"series": "dissociative adsorption, as the crystal changes (reaction: SiH₂Cl₂(g) → SiHCl₂* + H*; face: (001)-2×1; cover of the other sites: none; site: the two atoms of one dimer)", "what_changes": "the crystal", "here": "Si₀.₂₅Ge₀.₇₅, at the two atoms of one dimer (bare Si and bare Si)"}, {"series": "dissociative adsorption, as the reaction changes (crystal: Si₀.₂₅Ge₀.₇₅; face: (001)-2×1; cover of the other sites: none; at the two atoms of one dimer (bare Si and bare Si))", "what_changes": "the reaction", "here": "SiH₂Cl₂(g) → SiHCl₂* + H*"}, {"series": "dissociative adsorption, as the strain changes (reaction: SiH₂Cl₂(g) → SiHCl₂* + H*; crystal: Si₀.₂₅Ge₀.₇₅; face: (001)-2×1; cover of the other sites: none; at the two atoms of one dimer (bare Si and bare Si))", "what_changes": "the strain", "here": "none"}], "method": {"structures": "The slab has 7 atomic layers, and was built at the weighted mean of the r²SCAN+rVV10 lattice constants of Si and Ge. Its atoms are in one fixed random arrangement, apart from the site's, and other arrangements would give other values. Its lowest two layers are held, as is the underside's ending of H. The top's reconstruction and cover were chosen, and weren't tested against others. A learned potential (or in a few steps a rule) proposed the step's product, and r²SCAN+rVV10 in our DFT code relaxed it and the surface before the step. Lower forms may exist. The periodic cell is 15.84 by 15.84 Å at 90°, with about 10 Å of vacuum along z. For this record each method relaxed all but the 64 held atoms again, in that same cell, by our quasi-Newton optimiser on VASP's forces, to 0.015 eV/Å unless a doubt says otherwise.", "dft": "Plane-wave PAW DFT in VASP 6.6.1, with a cutoff of 520 eV, the single k-point (0.25, 0.25), Gaussian smearing of 0.02 eV, a dipole correction, and no spin unless a note says so. The slab's Ge has no semicore shells, but for some or all of the atoms that move. A value is r²SCAN+rVV10's unless it names another method.", "vibrations": "Each method's force constants are from central differences of its forces, at ±0.03 Å, or ±0.015 Å for an H on C, N, O, F or another H. Only the atoms whose positions are listed move: the added and the reacting groups, some other groups whose bond to H the step stretches, shortens or turns, and some of the atoms that hold them. The others are held in place, and atoms that a translation of the slab relates share their constants.", "bands": "A band gathers nearby modes with one assignment, and gives their summed intensity and their mean wavenumber, weighted by the intensities of r²SCAN+rVV10's modes. Another method's modes, and those with every moving H replaced by D, are matched by overlap, and left out where that is poor. Modes under 300 cm⁻¹ aren't given, nor the slab's own, nor most that are dark because like groups move out of phase. A band's coupling is the kinetic energy that the held neighbours would have as free masses, as a share of its own. It's stated from 4%, where the band is less sure, and the band is left out from 8%, or from 30% for a ligand's own motion. Some that are given still lie among the slab's own phonons, and would mix with them.", "assignments": "Our code makes the assignments, by each bond's share of the potential energy and the bends' kinetic energies. Shares are rough for bends, and for bonds in a ring or a bridge, so a name with a share under half is unsure too. “On” lists a group's bonded neighbours, and a dash says nothing of a bond's order. Symmetric and antisymmetric compare a bridge's bonds to like atoms, and otherwise the like bonds of the atom that is named first. A force constant is the Cartesian one between the bond's two atoms, along the bond, and not a valence one.", "intensities": "An intensity is the usual double-harmonic one, per mole of cells, for only the named directions of the field. The normal one is from the slope of the whole cell's dipole, so it includes the slab's screening, and is that for a field in the vacuum. That slope is found from the forces in fields of ±0.1 V/Å. The in-plane one sums both directions, from PBEsol's Born charges by perturbation theory, with no dipole correction. These are rough on so few k-points, and what their sum misses zero by is taken off the slab's own heavy atoms. ", "anharmonicity": "“With anharmonicity” is an estimate for stretches of H, which takes each bond as a Morse oscillator whose exponent is from DFT's forces at ±0.06 Å, with one exponent for all of a carbon's H. It's rough for hydrogen-bonded groups."}, "known_errors": ["Against 31 measured bands of groups on semiconductors, r²SCAN+rVV10's wavenumbers (with anharmonicity for stretches of H, and otherwise harmonic) are a median 0.6% off, or 12 cm⁻¹, with 12 too high. 30 are within 6%, and the worst is 7% off. Of 23 differences of 20 cm⁻¹ or more between like bands, 23 have the right sign, and their median error is 30%. That passed our marks, which were a median of 2.5%, nine in ten within 6%, four signs in five, and differences to 50%.", "Intensities weren't checked on surfaces. In 21 measured bands of 8 small gases, r²SCAN+rVV10's are a median 18% off, and lie between 0.7 and 1.6 times the measured ones, which are themselves unsure by 10 to 20%.", "On 10 structures, letting one more shell of atoms move moved the bands above 1200 cm⁻¹ by a median of under 0.1% (at most 0.9%), and moved or split the lower ones by a median 0.7% (at most 7.4%). The former's intensities of over 10 km/mol changed by a median of under 1% (at most 87%).", "On 10 structures, a cutoff of 800 eV with finer grids (or on a metal a finer k-mesh and semicore shells) moved the bands above 1200 cm⁻¹ by a median 0.4% (at most 0.9%), and moved or split the lower ones by a median 0.2% (at most 2.1%). The former's intensities of over 10 km/mol changed by a median 3% (at most 25%).", "Wavenumbers are unscaled, and are for this one structure at rest, with its periodic images moving in phase. Overtones, Fermi resonances, line widths, temperature, other conformers and sites, and coupling to groups that are held are all left out."], "after_the_step": {"moving_atoms": "Si₃H₂Cl₂", "modes_given": "9 of 21", "bands": [{"assignment": "Si–H stretch of SiH on two Cl and Si", "at": "Si145", "modes": 1, "harmonic_per_cm": {"r²SCAN+rVV10": 2212, "rev-vdW-DF2": 2132, "PBEsol": 2142}, "with_anharmonicity_per_cm": 2132, "harmonic_with_D_per_cm": 1592, "normal_intensity_km_per_mol": {"r²SCAN+rVV10": 0.9, "rev-vdW-DF2": 0.9, "PBEsol": 1.2}, "in_plane_intensity_km_per_mol": {"PBEsol": 150}, "bond_Å": {"r²SCAN+rVV10": 1.481, "rev-vdW-DF2": 1.494, "PBEsol": 1.496}, "force_constant_eV_per_Å2": 17.1}, {"assignment": "Si–H stretch of SiH on two Ge and Si", "at": "Si11", "modes": 1, "harmonic_per_cm": {"r²SCAN+rVV10": 2158, "rev-vdW-DF2": 2074, "PBEsol": 2088}, "with_anharmonicity_per_cm": 2078, "harmonic_with_D_per_cm": 1553, "normal_intensity_km_per_mol": {"r²SCAN+rVV10": 11, "rev-vdW-DF2": 11, "PBEsol": 8.5}, "in_plane_intensity_km_per_mol": {"PBEsol": 4.8}, "bond_Å": {"r²SCAN+rVV10": 1.492, "rev-vdW-DF2": 1.507, "PBEsol": 1.508}, "force_constant_eV_per_Å2": 16.2}, {"assignment": "bend of SiH on two Cl and Si", "at": "Si145", "modes": 1, "harmonic_per_cm": {"r²SCAN+rVV10": 779, "rev-vdW-DF2": 744, "PBEsol": 736}, "normal_intensity_km_per_mol": {"r²SCAN+rVV10": 0.1, "rev-vdW-DF2": 0.0, "PBEsol": 0.2}, "in_plane_intensity_km_per_mol": {"PBEsol": 52}}, {"assignment": "bend of SiH on two Cl and Si", "at": "Si145", "modes": 1, "harmonic_per_cm": {"r²SCAN+rVV10": 743, "rev-vdW-DF2": 711, "PBEsol": 705}, "harmonic_with_D_per_cm": 579, "normal_intensity_km_per_mol": {"r²SCAN+rVV10": 72, "rev-vdW-DF2": 67, "PBEsol": 67}, "in_plane_intensity_km_per_mol": {"PBEsol": 73}}, {"assignment": "bend of SiH on two Ge and Si", "at": "Si11", "modes": 2, "harmonic_per_cm": {"r²SCAN+rVV10": 610, "rev-vdW-DF2": 578, "PBEsol": 573}, "harmonic_with_D_per_cm": 458, "normal_intensity_km_per_mol": {"r²SCAN+rVV10": 0.7, "rev-vdW-DF2": 0.7, "PBEsol": 0.9}, "in_plane_intensity_km_per_mol": {"PBEsol": 760}}, {"assignment": "antisymmetric Si–Cl stretch of Cl on Si", "at": "Cl146 Cl147", "modes": 1, "harmonic_per_cm": {"r²SCAN+rVV10": 560, "rev-vdW-DF2": 532, "PBEsol": 550}, "normal_intensity_km_per_mol": {"r²SCAN+rVV10": 0.6, "rev-vdW-DF2": 0.2, "PBEsol": 0.4}, "in_plane_intensity_km_per_mol": {"PBEsol": 110}, "bond_Å": {"r²SCAN+rVV10": 2.055, "rev-vdW-DF2": 2.076, "PBEsol": 2.062}, "force_constant_eV_per_Å2": 14.5}, {"assignment": "symmetric Si–Cl stretch of Cl on Si", "at": "Cl146 Cl147", "share_percent": 59, "mixed_with": "Si–Si stretch of SiH on two Cl and Si (31%)", "modes": 1, "harmonic_per_cm": {"r²SCAN+rVV10": 534, "rev-vdW-DF2": 511, "PBEsol": 521}, "normal_intensity_km_per_mol": {"r²SCAN+rVV10": 23, "rev-vdW-DF2": 22, "PBEsol": 23}, "in_plane_intensity_km_per_mol": {"PBEsol": 2.5}, "bond_Å": {"r²SCAN+rVV10": 2.056, "rev-vdW-DF2": 2.076, "PBEsol": 2.062}, "force_constant_eV_per_Å2": 14.4}, {"assignment": "Si–Si stretch of SiH on two Cl and Si", "at": "Si145", "share_percent": 33, "mixed_with": "symmetric Si–Cl stretch of Cl on Si (30%); motion of the slab's own bonds (29%)", "modes": 1, "harmonic_per_cm": {"r²SCAN+rVV10": 448, "rev-vdW-DF2": 430, "PBEsol": 435}, "normal_intensity_km_per_mol": {"r²SCAN+rVV10": 6.0, "rev-vdW-DF2": 6.4, "PBEsol": 4.5}, "in_plane_intensity_km_per_mol": {"PBEsol": 4.0}, "bond_Å": {"r²SCAN+rVV10": 2.317, "rev-vdW-DF2": 2.327, "PBEsol": 2.326}, "force_constant_eV_per_Å2": 10.0}], "agreement": "rev-vdW-DF2's wavenumbers lie a mean 4.4% below r²SCAN+rVV10's, and it agrees on the order of 11 of 11 pairs of bands 20 to 200 cm⁻¹ apart. PBEsol's wavenumbers lie a mean 3.8% below r²SCAN+rVV10's, and it agrees on the order of 11 of 11 pairs of bands 20 to 200 cm⁻¹ apart.", "positions_Å": "Si11 8.66 7.96 14.00; Si12 11.06 7.94 13.96; Si145 11.94 7.95 16.10; Cl146 11.23 9.58 17.13; Cl147 11.36 6.22 17.06; H148 8.23 8.00 15.43; H149 13.42 8.01 16.18"}, "difference_spectrum": {"about": "r²SCAN+rVV10's harmonic spectrum of the moving groups alone, after the step less before, for a field along the normal, with Gaussian lines 20 cm⁻¹ wide at half height. These are its largest peaks above 950 cm⁻¹ that come from the bands given, each as the km/mol of one line of the same height. A band that only shifts makes a loss beside a gain, though one of the two can be too low or too weak to be listed. Gases aren't included. Nor are any groups that were held, whose intensities can change by as much or more, as an adsorbate screens or turns them.", "peaks": [{"per_cm": 2158, "gain": 11, "mostly": "Si–H stretch of SiH on two Ge and Si"}]}, "notes": ["No bands were calculated before the step, where the reacting site has only bare atoms."], "run_times": ["r²SCAN+rVV10 relaxation in VASP, after a rough warm-up in PBEsol (149 atoms): 1,576 s on 32 vCPUs (AMD EPYC).", "r²SCAN+rVV10 force constants and dipole derivatives by finite differences in VASP, after a rough warm-up in PBEsol, 2 runs (149 atoms): 10,263 to 11,166 s each on 32 vCPUs (AMD EPYC, Intel Xeon).", "r²SCAN+rVV10 forces in two fields along the normal in VASP, after a rough warm-up in PBEsol (149 atoms): 1,408 s on 32 vCPUs (AMD EPYC).", "rev-vdW-DF2 relaxation in VASP, after a rough warm-up in PBEsol (149 atoms): 2,745 s on 16 vCPUs (AMD EPYC).", "rev-vdW-DF2 force constants and dipole derivatives by finite differences in VASP, after a rough warm-up in PBEsol (149 atoms): 16,137 s on 16 vCPUs (Intel Xeon).", "rev-vdW-DF2 forces in two fields along the normal in VASP, after a rough warm-up in PBEsol (149 atoms): 1,702 s on 16 vCPUs (AMD EPYC).", "PBEsol relaxation in VASP, after a rough warm-up in PBEsol (149 atoms): 906 s on 16 vCPUs (AMD EPYC).", "PBEsol force constants and dipole derivatives by finite differences in VASP, after a rough warm-up in PBEsol (149 atoms): 8,660 s on 16 vCPUs (AMD EPYC).", "PBEsol Born charges by perturbation theory in VASP, after a rough warm-up in PBEsol (149 atoms): 1,837 s on 16 vCPUs (AMD EPYC).", "PBEsol forces in two fields along the normal in VASP, after a rough warm-up in PBEsol (149 atoms): 669 s on 16 vCPUs (AMD EPYC)."]}